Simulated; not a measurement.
{"formula": "Zn5Ga", "space_group": "Amm2", "property": "optical response and colour of a metal", "method": {"name": "r²SCAN", "program": "dft", "known_error": "In our tests on 21 metals, its reflectance near 633 nm missed the measured one by 4 percentage points in the median, but by 19 to 28 in copper, TiN and AuAl₂, and in an earlier test by 38 in VN."}, "notes": ["The spectrum is that of independent particles, without local fields or spin–orbit coupling. The free electrons' damping isn't calculated, but taken as 0.1 eV. The transitions between bands are smeared by 0.1 eV, and their lifetimes, which would smooth peaks and dips, are left out.", "A reflectance is a flat surface's at normal incidence, and the colour is that of its mirror reflection in daylight. They and ε are means over polarisations. The film is free-standing and has that mean ε, and the sunlight is AM1.5G. The sphere is far smaller than the wavelength, and a value for a range is a mean over photon energy. The dip is the lowest clear local minimum from 390 to 750 nm, and its place is only rough.", "The lowest plasmon is taken as the first energy at which ε₁ rises through zero with an ε₂ under 2, or under 5 if that zero is sharp. The strongest peak of energy loss can lie far higher. Over 8 eV ε₁ often grazes zero, so the plasmon can be many eV wide, and another zero could have counted. Its energy hasn't been tested against measurement."], "structure": {"cell": {"a": 5.156, "b": 2.627, "c": 13.467}, "sites": [["Zn", "2a", 0, 0, 0], ["Zn", "2a", 0, 0, 0.3329], ["Zn", "2a", 0, 0, 0.6664], ["Zn", "2b", 0.5, 0, 0.1097], ["Zn", "2b", 0.5, 0, 0.772], ["Ga", "2b", 0.5, 0, 0.441]], "relaxed_in": "r²SCAN", "starting_structure": "a calculated one, made by putting other elements into a structure from the Materials Project or the Crystallography Open Database and relaxing it with the learned potential PET-OMat"}, "values": {"unscreened_plasma_energy_of_free_electrons_eV": 8.51, "least_unscreened_plasma_energy_over_polarisations_eV": 7.26, "polarisation_of_plasmon_and_onset": "along a", "lowest_plasmon_eV": 12.78, "interband_onset_eV": null, "reflectance_percent": {"450 nm": 84, "550 nm": 81, "633 nm": 75, "650 nm": 73}, "permittivity_at_633_nm": {"ε1": -22, "ε2": 53}, "dip_in_reflectance": {"wavelength_nm": 700, "reflectance_percent": 72}, "interband_ε2": {"0.5 eV": 47, "0.75 eV": 51, "1 eV": 53, "1.25 eV": 42, "1.5 eV": 46, "2 eV": 52, "3 eV": 12, "5 eV": 1.6}, "plasmonic_quality_−ε1/ε2_at_633_nm": 0.42, "colour_CIELAB": {"L*": 92, "a*": -2, "b*": -3, "C*": 3}, "sunlight_absorbed_by_an_opaque_piece_percent": 20, "daylight_through_a_10_nm_film_percent": 7, "width_of_hyperbolic_range_eV": 0.0, "absorption_of_a_small_sphere_in_water_um2_per_um3": {"400 to 700 nm": 4.7, "700 to 1350 nm": 2.3}, "mean_interband_ε2_from_800_to_2500_nm": 47}, "ground_state": {"method": "r²SCAN", "program": "dft", "energy_above_hull_meV_per_atom": 51, "magnetic_order": "none"}, "notes_on_the_results": {"notes": ["The free electrons' plasma energy is 8.51 eV (9.8 along a, 8.2 along b and 7.3 along c). The plasmon is given for light polarised along a, where the crystal conducts best. With the transitions between bands, the lowest plasmon lies at 12.78 eV, where that polarisation's ε₁ rises through zero and ε₂, with the free electrons' part, is 0.49.", "Up to 8 eV, the mean ε₂ of the transitions between bands has local peaks of 56 at 0.9 eV and 51 at 1.9 eV. For light polarised along a, the ε₂ of the transitions between bands is already over 1 at 0.3 eV, the lowest energy that is looked at, so no onset is given. A clear window, in which it stays under 1 just above the plasmon, is looked for only where the plasmon lies under 5 eV.", "At 633 nm, by axis, ε is −9.7 + 42i along a, −36 + 49i along b and −21 + 67i along c. Depending on the polarisation, it reflects 69% along a, 80% along b and 76% along c, a contrast of 11 points.", "The absorption of a small sphere of it in water has no strong, clear peak between 0.5 and 5 eV, but rises to 46 μm² per μm³ by 5 eV. The sphere's plasmon needs ε₁ near −3.5 and a small ε₂.", "From 1.33 eV to 1.59 eV, ε₁ is negative for one polarisation and positive for another. But to count as hyperbolic it has to be larger in size than ε₂ in both, and no such range is 0.05 eV wide. Within that stretch it comes nearest at 1.44 eV, where ε is −30 + 20i along a, −28 + 65i along b and 4.0 + 53i along c."]}, "run_times": {"this_property": ["r²SCAN single point with independent-particle optics (6 atoms, 756 k-points, 378-point k-mesh for the optics, 68 bands, k·p interpolation between the k-points): 2.0 min on 4 vCPUs (AMD EPYC)."]}}